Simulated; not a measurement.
{"formula": "Cs4AsBr", "space_group": "C2/c", "property": "refractive index and optical absorption", "method": {"name": "r²SCAN+rVV10 by independent particles, moved to HSE06's gap, without excitons, local fields, phonons or spin–orbit coupling", "program": "dft", "known_error": "In our tests on 54 crystals with direct gaps over 1.2 eV, it missed the refractive index measured below the gap by 3% on average, while Abbe numbers were about a quarter too high, and absorption near the edge was often only half the measured."}, "caution": "Some of these results are doubtful; see the notes after them.", "values": {"refractive_index_at_long_wavelengths": 2.55, "electronic_permittivity": 6.51, "refractive_index_at_589_nm": 1.89, "refractive_index_at_589_nm_by_polarisation": {"at 21° from a": 1.27, "at 53° from c": 2.09, "along b": 2.31}, "birefringence_at_long_wavelengths": 0.353, "birefringence_at_589_nm": 1.034, "abbe_number": null, "onset_of_direct_absorption_at_1_per_μm_eV": 0.69, "onset_above_band_gap_eV": 0.26, "onset_of_direct_absorption_at_10_per_μm_eV": 1.23, "direct_absorption_at_589_nm_per_μm": 11, "efficiency_of_an_ideal_solar_cell_0.5_μm_thick_by_direct_absorption_percent": 9.9}, "structure": {"cell": {"a": 11.108, "b": 15.768, "c": 8.133, "beta": 122.46}, "sites": [["Cs", "8f", 0.1289, 0.178, 0.0738], ["Cs", "8f", 0.1877, 0.4442, 0.2571], ["As", "4e", 0, 0.6358, 0.25], ["Br", "4e", 0, 0.0084, 0.25]], "relaxed_in": "r²SCAN+rVV10", "starting_structure": "a calculated one from the Alexandria database"}, "ground_state": {"method": "r²SCAN+rVV10", "program": "dft", "energy_above_hull_meV_per_atom": 43, "magnetic_order": "none"}, "notes_on_the_results": {"notes": ["Every transition is moved up by 0.30 eV, which makes the least direct gap 0.48 eV, as in HSE06. The band gap in HSE06 is 0.43 eV, and without phonons nothing is absorbed between the two.", "The transition across r²SCAN+rVV10's least direct gap, at Γ, is forbidden or nearly so: its Kane energy 2|p|²/m is under 0.01 eV. The first transition at that point whose mean Kane energy is 1 eV or more lies 1.99 eV higher.", "Some polarisation reaches 1 per μm at 0.66 eV, and at 0.77 eV all of them do, a spread of 0.11 eV. The first polarisation lies along b and the last at 8° from a, 90° apart.", "Up to 7 eV, the mean ε₂, smoothed by 0.1 eV, has peaks of 4.5 at 1.5 eV and 5.5 at 2.7 eV.", "Light of 589 nm lies above the direct gap, so the index there is the real part of a complex one, which we haven't tested and which can change fast with the wavelength. The mean index rises by 0.7275 from 656 to 486 nm, for an Abbe number of 1.2, which doesn't count, since the crystal absorbs at or near those wavelengths.", "The mean indices, the absorption, its onsets and the efficiency are from n and k averaged over the three principal polarisations, whose permittivities are the eigenvalues of the complex tensor. The electronic permittivity is the mean of those eigenvalues in the static limit, and so needn't be the mean index squared. At 589 nm the three polarisations have indices of 1.29, 2.08 and 2.31, and coefficients 4πk/λ of 18, 8.9 and 4.9 per μm. The onsets that are given for single polarisations are for linear ones, which needn't be these. Where the polarisations differ much, a real film or powder can be far from their mean, depending on its grains' size and orientation.", "Sunlight (AM1.5G) offers 66.8 mA/cm² above the band gap of 0.43 eV, of which a film 500 nm thick on a mirror, with no reflection at its front, absorbs 60.4 by direct transitions. With only the radiative loss of a perfect absorber with that gap, a film's efficiency would be 9.9%. That is as uncertain as the absorption near the edge.", "The shift exceeds the gap that it corrects, so the strength of the absorption near the edge is uncertain.", "The onsets share the error of HSE06's gap. In our tests on 27 semiconductors to which it gave under 1 eV, HSE06 missed the measured gap by 0.2 eV on average.", "The remaining notes are on the crystal's structure and ground state.", "In r²SCAN+rVV10, a gap as narrow as this crystal's is often half the real one, or less."]}, "run_times": {"this_property": ["HSE06 single point with band energies, 2 runs (12 atoms, 3×3×3 k-mesh): 17 s (bands at 7 k-points) and 72 s (bands at 5 k-points) on 32 vCPUs.", "r²SCAN+rVV10 single point with independent-particle optics (12 atoms, 60 k-points, 155 bands, k·p interpolation between the k-points): 45 s on 16 vCPUs (AMD EPYC).", "r²SCAN+rVV10 single point with independent-particle optics (12 atoms, 60 k-points, 1 k-point for the optics, 18 empty bands): 23 s on 16 vCPUs (AMD EPYC).", "Together these used 66 vCPU-minutes."]}}